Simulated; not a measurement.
{"formula": "WRuRhIr", "space_group": "Pmmm", "property": "Mössbauer parameters", "of": {"nucleus": "99Ru"}, "method": {"name": "r²SCAN", "program": "dft", "known_error": "In our tests its isomer shifts missed 11 measured ones by 0.06 mm/s on average, of a range of 1.9."}, "notes": ["The parameters are for atoms at rest. Velocities are for the γ ray of 89.4 keV. The coupling is eQVzz, for the excited level's tabulated quadrupole moment Q of +231 mb (Stone, IAEA, INDC(NDS)-0833, 2021).", "The isomer shift is against Ru metal, from the density at the nucleus by a straight line that is fitted to the measured shifts of 11 sites. Four of those are complex ions, which we calculated in salts of our own choice. We haven't compared this nucleus's calculated couplings with measured ones.", "Spin–orbit coupling is left out, which can move the gradients at and beside W and Ir. In our tests it moved some heavy elements' by next to nothing, and Bi's in Bi₂Se₃ by over half.", "Where the asymmetry is near 1, the signs and Vzz's axis say little."], "structure": {"cell": {"a": 3.806, "b": 3.834, "c": 3.888}, "sites": [["W", "1a", 0, 0, 0], ["Ru", "1f", 0.5, 0.5, 0], ["Rh", "1g", 0, 0.5, 0.5], ["Ir", "1d", 0.5, 0, 0.5]], "relaxed_in": "r²SCAN", "starting_structure": "a calculated one from the Alexandria database"}, "values": {"sites": {"Ru": {"isomer_shift_mm_per_s": -0.08, "quadrupole_coupling_mm_per_s": -0.14, "Vzz_1e21_V_per_m2": -1.87, "asymmetry": 0.82, "Vzz_axis": "along c"}}}, "ground_state": {"method": "r²SCAN", "program": "dft", "energy_above_hull_meV_per_atom": 57, "magnetic_order": "none"}, "notes_on_the_results": {"notes": ["By Löwdin's projections, Ru's d orbitals hold 7.28 electrons, and dxy + dx²−y² − (dxz + dyz)/2 − dz² is −0.01, with z along the axis of Vzz. These counts move charge from anions to cations, so they compare only between sites with like neighbours, and to about 0.03 electron. A positive imbalance makes Vzz more positive, but uneven p orbitals, which aren't counted, often outweigh it."]}, "run_times": {"this_property": ["r²SCAN single point with electric field gradients, 2 runs (4 atoms): 16 s (6,750 k-points) and 48 s (17,640 k-points) on 16 vCPUs (Intel Xeon).", "r²SCAN single point (4 atoms, 3,456 k-points): 47 s on 4 vCPUs (Intel Xeon).", "Together these used 20 vCPU-minutes."]}}